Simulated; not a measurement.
{"formula": "CoGaWO6", "space_group": "P4_2nm", "property": "effective masses", "method": {"name": "r²SCAN+U without spin–orbit coupling or phonons, as the bare bands' conductivity masses, averaged over each edge's carriers at 300 K", "program": "The DFT code and BoltzTraP2 26.3.1"}, "notes": ["A carrier's mass is the harmonic mean over directions.", "The distance to the next band is the least at one k-point, among the states within 0.1 eV of the edge.", "The remaining notes are on the crystal's structure and ground state.", "In a compound of low-spin Fe, Co or Ni without moments, the gap in r²SCAN+U can be too wide as well as too narrow."], "caution": "Some of these results are doubtful; see the notes after them.", "values": {"electron_mass_mₑ": 1.3, "electron_masses_by_direction_mₑ": {"in the ab plane": 1.1, "along c": 2.2}, "electron_density_of_states_mass_mₑ": 1.3, "effective_density_of_conduction_states_at_300_K_per_cm3": 3.6e+19, "conduction_bottom_at": "Γ", "distance_to_the_next_conduction_band_eV": 0.23, "hole_mass_mₑ": 3.4, "hole_masses_by_direction_mₑ": {"in the ab plane": 3.0, "along c": 4.8}, "hole_density_of_states_mass_mₑ": 4.1, "effective_density_of_valence_states_at_300_K_per_cm3": 2.1e+20, "valence_top_at": "Γ", "distance_to_the_next_valence_band_eV": 0.0}, "structure": {"cell": {"a": 4.521, "c": 8.777}, "sites": [["Co", "2a", 0, 0, 0], ["Ga", "2a", 0, 0, 0.3291], ["W", "2a", 0, 0, 0.6642], ["O", "4c", 0.1926, 0.1926, 0.831], ["O", "4c", 0.1968, 0.1968, 0.1618], ["O", "4c", 0.2015, 0.2015, 0.5051]], "relaxed_in": "r²SCAN+U (U = 2.3 eV on Co and 3 eV on W)", "starting_structure": "a calculated one from the Alexandria database"}, "ground_state": {"method": "r²SCAN+U", "program": "dft", "energy_above_hull_meV_per_atom": 58, "magnetic_order": "none"}, "notes_on_the_results": {"on_the_method": {"known_error": "We have no test on bands as narrow as its holes', whose masses depend strongly on the functional and the U, and whose real carriers often hop as small polarons."}}, "run_times": {"this_property": ["r²SCAN+U single point with band energies (18 atoms, 192 k-points, bands at 40 k-points): 26 s on 4 vCPUs (Intel Xeon).", "r²SCAN+U single point with band energies, 4 runs (18 atoms, 192 k-points): from 19 s (bands at 129 k-points) to 49 s (bands at 320 k-points) on 16 vCPUs (Intel Xeon), summing to 2.4 min.", "BoltzTraP2, band interpolation and Boltzmann transport (18 atoms, 6 bands, 322 irreducible k-points): 6 s on 4 vCPUs (AMD EPYC).", "Together these used 40 vCPU-minutes."]}}